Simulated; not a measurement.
{"subject": "A step of wet etching: the Si–C bond of Si(OSiH₃)(OH)₂–CH₃, attacked in water by water, helped by NH₃, with 3 further water molecules", "context": "The cluster is a free molecule that stands for one site of a low-k organosilicate, with no lattice to hold it. The etchant is met in ammonia and the SC-1 clean. Clusters and etchants are crossed systematically, so this needn't be a workable etch, and one step's rate isn't a film's etch rate.", "cluster_smiles": "O[Si:1](O)(O[SiH3])[CH3:2]", "etchant_smiles": "[OH2:3].N", "numbered_atoms": "1 is the centre, 2 leaves it, and 3 or an atom like it attacks. Protons on N, O, S and halogens are free to move, so the names are of the starting forms.", "total_charge": 0, "method": {"search": "A learned potential (OrbMol-v2), with a correction for the solvent that we fitted to DFT, searched at random for the complexes, intermediates and saddles, with protons passing directly or by way of the other molecules. It kept only paths on which the named etchant breaks the named bond, though a water may bind the centre too, and which leave the cluster's other bonds whole. So an attack by another of the molecules, on another bond or on a capping group may be faster. Most of that search ran on a quicker network that we taught to copy the potential, which then refined the lowest. All structures are closed shells, so no path by way of radicals, or of the solid's own electrons and holes, was searched.", "structures_and_vibrations": "B3LYP-D4 in PySCF, in a C-PCM continuum of water with SMD's radii (but at least 2 Å for metals), then converged the lowest candidates, followed each saddle downhill to both its ends by relaxations in short steps, and gave the vibrations, by differences of its forces. Its basis is def2-SVP on H to F, and def2-TZVP on heavier atoms without the main groups' f functions, with diffuse functions on N, chalcogens and halogens. Every structure, vibration and energy here is from DFT or beyond. ", "energies": "Final energies are single points by PySCF, in the def2-TZVPD basis with density fitting, in SMD's continuum of water at 25 °C, with SMD18's radii for Br and I and at least 2 Å for each metal. Elements past Kr have def2's scalar-relativistic core potentials, and there is no other relativity, no spin–orbit coupling and no counterpoise correction. The second continuum is C-PCM, with 1.2 times the van der Waals radii (1.32 Å for H, and at least 2.4 Å for metals) and no surface tensions. The values in a vacuum are on the same structures. There most ions with two or more negative charges don't bind their last electrons, which only the basis holds in. CCSD(T) is a composite estimate of its basis limit in a vacuum, with ωB97M-V's solvation energy added: Hartree–Fock in quadruple zeta, MP2's correlation extrapolated from triple and quadruple zeta (both by PySCF), and Psi4's DLPNO-CCSD(T) less its local MP2 in triple zeta, with its normal cut-offs, but for a tight one on pairs and looser ones on triples. The bases are jun-cc-pV(n+d)Z for H, B to F and Al to Cl, cc-pwCVnZ for the d block, and aug-cc-pwCVnZ less its highest diffuse shell for the heavier p block, with core potentials from Cu on. The d block's outer cores and the heavier p block's d shells are correlated, and other cores are frozen. On 14 small reactions of ours, the local approximation was 0.014 eV (0.6% of their mean size) from canonical CCSD(T) on average, and at most 0.04 eV (3%), and bound every complex a little too weakly.", "charges_and_bond_orders": "Charges, Wiberg's bond orders (both in intrinsic atomic orbitals) and frontier levels are ωB97M-V's in SMD. Atoms are numbered by their lines in that point's own structure, and angles are in degrees.", "free_energies": "A free energy adds to each method's energy the zero-point and thermal terms of a rigid rotor and harmonic oscillator, with Grimme's free-rotor entropy for soft modes, at 1 mol/L. Each state is the lowest arrangement that was found for it, with no symmetry number or entropy of conformers, so values are for one bond. Changes of conformer and of hydrogen bonds, the moves of protons away from an intermediate's centre or within the reactants' and products' complexes, and a metal's uptake of water are all taken to be fast.", "barriers_and_rates": "The barrier is the largest rise in free energy along the path, from the separate reactants, their complex, or any intermediate that is reached before that rise's top. B3LYP-D4, with estimated thermal terms, judges which minima off the path are so reached. But where such a minimum seemed deep enough to raise the barrier, and its way in lay within about 30 kJ/mol of that top, ωB97M-V at 25 °C settles it for all methods. Every method's barrier is along the path that is lowest by ωB97M-V, which needn't be its own lowest. Rates are Eyring's, with no tunnelling or recrossing. The continuum is that of pure water at 25 °C at every temperature, which is a rough stand-in for a hot or concentrated bath, and its own entropy is counted in the energy. Bringing molecules together costs a gas's entropy here, so a barrier from the separate reactants probably grows too fast with temperature, by roughly 15 kJ/mol in 100 K, and these rates give no reliable activation energy."}, "known_errors": "These calculations missed their check against measurements, in every method. On 31 measured rates of molecules in water, ωB97M-V's barriers are 13 kJ/mol (17%) off on average, which is over a hundredfold in rate. It orders 49 of 53 clearly different pairs of molecules' rates rightly, but its differences are about as far off as the measured ones are large. Against 19 etch rates of Si, Ge and their compounds, each taken as one site's barrier, it's 27 kJ/mol (30%) off, and orders only 16 of 21 clear pairs rightly, so it doesn't predict selectivities. Its 22 activation energies are 30 kJ/mol (51%) too low on average. No molecule tested an oxidation, fluoride's attack on Si, or any bond of Si or Ge but Si–O, and nothing tested HfO₂, ZrO₂, a low-k film or any III–V compound but AlN. Water's own path also runs in such a bath, so a barrier above water's doesn't mean that this etchant slows the step. In our own tests, three new searches in place of the one, with an earlier and less thorough way of following them up, moved 102 barriers by 4 kJ/mol (6%) on average, 13 of them by over 10, and by at most 26. Converging and vibrating the structures again in a triple-zeta basis on every atom moved 21 smaller cases' barriers by 1.2 kJ/mol (1.4%) on average, and by at most 4. The forces leave out the grid's response. Adding it, on a finer grid, moved 34 structures' free energies by 0.3 kJ/mol on average (0.4% of a typical barrier), and by at most 3.", "separate_reactants": {"about": "The zero of every level is the cluster alone at 1 mol/L, and the etchant together with its waters at 1 mol/L, each in the continuum.", "cluster": {"centre": "Si2", "centre's_charge": 1.86, "centre's_neighbours": [{"atoms": "Si2–C1", "group": "CH₃, which leaves", "length_ang": 1.839, "bond_order": 0.8, "charge": -0.94}, {"atoms": "Si2–O3", "group": "OH", "length_ang": 1.648, "bond_order": 0.75, "charge": -0.91, "hydrogen_bonds_accepted": 0, "angle_from_the_leaving_atom": 107}, {"atoms": "Si2–O4", "group": "OH", "length_ang": 1.653, "bond_order": 0.74, "charge": -0.92, "hydrogen_bonds_accepted": 0, "angle_from_the_leaving_atom": 114}, {"atoms": "Si2–O5", "group": "O(Si)", "length_ang": 1.635, "bond_order": 0.72, "charge": -1.02, "hydrogen_bonds_accepted": 0, "angle_from_the_leaving_atom": 112}], "highest_filled_eV": -10.98, "lowest_empty_eV": 0.73}, "etchant_with_its_waters": {"molecules": "NH₃ + 4 H₂O", "highest_filled_eV": -10.638, "imaginary_modes_counted_as_real_per_cm": ["34i"]}}, "mechanism": "associative: the centre takes a new group, and the bond breaks afterwards", "lowest_path_found": [{"point": "the reactants' complex", "molecules": "Si₂CH₇O₃⁻ + NH₄⁺ + 4 H₂O", "free_energy_at_25_C_kJ_per_mol": {"ωB97M-V": 21.8, "PBE0-D3(BJ)": 11.2, "r²SCAN-D4": 9.1, "LC-ωPBE-D3(BJ)": 16.6, "ωB97M-V in C-PCM": 27.0}, "energy_without_thermal_terms_by_ωB97M-V_kJ_per_mol": -43.7, "centre": "Si2", "centre's_charge": 1.79, "centre's_neighbours": [{"atoms": "Si2–C6", "group": "CH₃, which leaves", "length_ang": 1.854, "bond_order": 0.78, "charge": -0.94}, {"atoms": "Si2–O1", "group": "OH", "length_ang": 1.673, "bond_order": 0.69, "charge": -0.91, "hydrogen_bonds_accepted": 1, "angle_from_the_leaving_atom": 110}, {"atoms": "Si2–O3", "group": "O", "length_ang": 1.605, "bond_order": 0.9, "charge": -1.03, "hydrogen_bonds_accepted": 3, "angle_from_the_leaving_atom": 114}, {"atoms": "Si2–O4", "group": "O(Si)", "length_ang": 1.661, "bond_order": 0.69, "charge": -1.02, "hydrogen_bonds_accepted": 0, "angle_from_the_leaving_atom": 108}]}, {"point": "saddle 1", "what": "Between the two ends of its descents, Si2–O7 forms and H20 moves from O7 to N8.", "unstable_mode_per_cm": "733i", "that_mode_mostly_changes": ["N8–H20", "O7–H20"], "free_energy_at_25_C_kJ_per_mol": {"ωB97M-V": 62.3, "PBE0-D3(BJ)": 61.6, "r²SCAN-D4": 51.5, "LC-ωPBE-D3(BJ)": 60.3, "ωB97M-V in C-PCM": 67.1}, "energy_without_thermal_terms_by_ωB97M-V_kJ_per_mol": 4.7, "centre": "Si2", "centre's_charge": 1.77, "centre's_neighbours": [{"atoms": "Si2–C6", "group": "CH₃, which leaves", "length_ang": 1.875, "bond_order": 0.77, "charge": -0.92}, {"atoms": "Si2–O1", "group": "OH", "length_ang": 1.685, "bond_order": 0.71, "charge": -0.91, "hydrogen_bonds_accepted": 0, "angle_from_the_leaving_atom": 121}, {"atoms": "Si2–O3", "group": "OH", "length_ang": 1.679, "bond_order": 0.7, "charge": -0.89, "hydrogen_bonds_accepted": 1, "angle_from_the_leaving_atom": 119}, {"atoms": "Si2–O4", "group": "O(Si)", "length_ang": 1.767, "bond_order": 0.54, "charge": -1.01, "hydrogen_bonds_accepted": 1, "angle_from_the_leaving_atom": 96}, {"atoms": "Si2–O7", "group": "OH₂", "length_ang": 1.961, "bond_order": 0.38, "charge": -0.79, "hydrogen_bonds_accepted": 0, "angle_from_the_leaving_atom": 89}], "other_changing_bonds": [{"atoms": "O7–H20", "length_ang": 1.188, "bond_order": 0.45}, {"atoms": "N8–H20", "length_ang": 1.317, "bond_order": 0.41}]}, {"point": "intermediate 1", "what": "an adduct", "molecules": "Si₂CH₉O₄⁻ + NH₄⁺ + 3 H₂O", "free_energy_at_25_C_kJ_per_mol": {"ωB97M-V": 62.1, "PBE0-D3(BJ)": 61.1, "r²SCAN-D4": 55.8, "LC-ωPBE-D3(BJ)": 62.0, "ωB97M-V in C-PCM": 66.3}, "energy_without_thermal_terms_by_ωB97M-V_kJ_per_mol": -16.5, "centre": "Si2", "centre's_charge": 1.77, "centre's_neighbours": [{"atoms": "Si2–C6", "group": "CH₃, which leaves", "length_ang": 1.883, "bond_order": 0.75, "charge": -0.92}, {"atoms": "Si2–O1", "group": "OH", "length_ang": 1.697, "bond_order": 0.69, "charge": -0.9, "hydrogen_bonds_accepted": 0, "angle_from_the_leaving_atom": 119}, {"atoms": "Si2–O3", "group": "OH", "length_ang": 1.81, "bond_order": 0.52, "charge": -0.91, "hydrogen_bonds_accepted": 1, "angle_from_the_leaving_atom": 93}, {"atoms": "Si2–O4", "group": "O(Si)", "length_ang": 1.828, "bond_order": 0.48, "charge": -1.01, "hydrogen_bonds_accepted": 1, "angle_from_the_leaving_atom": 93}, {"atoms": "Si2–O11", "group": "OH", "length_ang": 1.71, "bond_order": 0.66, "charge": -0.89, "hydrogen_bonds_accepted": 1, "angle_from_the_leaving_atom": 120}]}, {"point": "saddle 2", "what": "Between the two ends of its descents, Si2–C6 breaks and H27 moves from O10 to C6.", "unstable_mode_per_cm": "820i", "that_mode_mostly_changes": ["C6–H27", "O10–H27"], "free_energy_at_25_C_kJ_per_mol": {"ωB97M-V": 153.6, "PBE0-D3(BJ)": 148.9, "r²SCAN-D4": 141.0, "LC-ωPBE-D3(BJ)": 159.4, "ωB97M-V in C-PCM": 156.5}, "energy_without_thermal_terms_by_ωB97M-V_kJ_per_mol": 96.9, "centre": "Si2", "centre's_charge": 1.86, "centre's_neighbours": [{"atoms": "Si2–C6", "group": "CH₃, which leaves", "length_ang": 2.602, "bond_order": 0.21, "charge": -1.03}, {"atoms": "Si2–O1", "group": "OH", "length_ang": 1.655, "bond_order": 0.74, "charge": -0.9, "hydrogen_bonds_accepted": 0, "angle_from_the_leaving_atom": 84}, {"atoms": "Si2–O3", "group": "OH", "length_ang": 1.667, "bond_order": 0.7, "charge": -0.88, "hydrogen_bonds_accepted": 1, "angle_from_the_leaving_atom": 85}, {"atoms": "Si2–O4", "group": "O(Si)", "length_ang": 1.663, "bond_order": 0.66, "charge": -1.02, "hydrogen_bonds_accepted": 0, "angle_from_the_leaving_atom": 175}, {"atoms": "Si2–O10", "group": "OH", "length_ang": 1.661, "bond_order": 0.7, "charge": -0.94, "hydrogen_bonds_accepted": 2, "angle_from_the_leaving_atom": 73}], "other_changing_bonds": [{"atoms": "C6–H27", "length_ang": 1.663, "bond_order": 0.23}, {"atoms": "O10–H27", "length_ang": 1.075, "bond_order": 0.57}], "other_imaginary_modes_counted_as_real_per_cm": ["29i"]}, {"point": "the products' complex", "molecules": "Si₂H₅O₄⁻ + CH₄ + NH₄⁺ + 3 H₂O", "free_energy_at_25_C_kJ_per_mol": {"ωB97M-V": -72.3, "PBE0-D3(BJ)": -73.6, "r²SCAN-D4": -85.4, "LC-ωPBE-D3(BJ)": -74.9, "ωB97M-V in C-PCM": -65.8}, "energy_without_thermal_terms_by_ωB97M-V_kJ_per_mol": -125.3, "centre": "Si2", "centre's_charge": 1.89, "centre's_neighbours": [{"atoms": "Si2–C6", "group": "CH₄, which leaves", "length_ang": 4.06, "bond_order": 0, "charge": -0.67}, {"atoms": "Si2–O1", "group": "OH", "length_ang": 1.644, "bond_order": 0.75, "charge": -0.94, "hydrogen_bonds_accepted": 0}, {"atoms": "Si2–O3", "group": "OH", "length_ang": 1.661, "bond_order": 0.71, "charge": -0.93, "hydrogen_bonds_accepted": 0}, {"atoms": "Si2–O4", "group": "O(Si)", "length_ang": 1.646, "bond_order": 0.68, "charge": -1.02, "hydrogen_bonds_accepted": 0}, {"atoms": "Si2–O7", "group": "O", "length_ang": 1.593, "bond_order": 0.9, "charge": -1.04, "hydrogen_bonds_accepted": 3}]}], "barrier": {"at_25_C_kJ_per_mol": {"ωB97M-V": 153.6, "PBE0-D3(BJ)": 148.9, "r²SCAN-D4": 141.0, "LC-ωPBE-D3(BJ)": 159.4, "ωB97M-V in C-PCM": 156.5}, "range_over_the_methods_kJ_per_mol": 18.4, "that_range_as_percent_of_ωB97M-V's_barrier": 12, "by_ωB97M-V_it_runs": "from the separate reactants to saddle 2", "its_parts_by_ωB97M-V_kJ_per_mol": {"energy_in_a_vacuum": 81.2, "the_continuum": 15.6, "zero_point_energy": 1.6, "thermal_enthalpy": -1.1, "minus_T_times_entropy": 56.2}, "the_same_rise_by_the_structures'_B3LYP-D4_kJ_per_mol": 173.3}, "rates": [{"celsius": 25, "barrier_by_ωB97M-V_kJ_per_mol": 153.6, "log10_of_the_rate_per_second_with_1_mol_per_L_of_etchant": {"ωB97M-V": -14.1, "PBE0-D3(BJ)": -13.3, "r²SCAN-D4": -11.9, "LC-ωPBE-D3(BJ)": -15.1, "ωB97M-V in C-PCM": -14.6}, "log10_of_the_dilute_rate_constant_from_the_separate_reactants_by_ωB97M-V_L_per_mol_s": -14.1}, {"celsius": 80, "barrier_by_ωB97M-V_kJ_per_mol": 164.3, "log10_of_the_rate_per_second_with_1_mol_per_L_of_etchant": {"ωB97M-V": -11.4, "PBE0-D3(BJ)": -10.7, "r²SCAN-D4": -9.6, "LC-ωPBE-D3(BJ)": -12.3, "ωB97M-V in C-PCM": -11.9}}], "net_reaction": {"about": "That bond's reaction with the neutral reagent, between separate molecules in the continuum with no explicit water, each at 1 mol/L but for water, which is pure. Against eight measured equilibria, ωB97M-V's net reactions are 28 kJ/mol (109%) too favourable for the four in which HF replaces a borate's OH, and 6 (47%) off on average for the rest.", "smiles": "C[Si](O)(O)O[SiH3] + O >> C + O[Si](O)(O)O[SiH3]", "free_energy_at_25_C_kJ_per_mol": {"ωB97M-V": -99.1, "PBE0-D3(BJ)": -93.6, "r²SCAN-D4": -103.5, "LC-ωPBE-D3(BJ)": -94.5, "CCSD(T)": -100.4, "ωB97M-V in C-PCM": -107.3}, "energy_without_thermal_terms_by_ωB97M-V_kJ_per_mol": -87.7}, "starts_in_the_search": 8604, "series": ["Si–CH₃, with OH or OSiH₃ on the centre, in which what changes is the number of OSiH₃ groups on the centre", "Si(OSiH₃)(OH)₂–CH₃ with each etchant"], "structures_ang": {"the separate cluster": ["C -0.397 -0.706 -1.971", "Si 0.187 -0.639 -0.228", "O 1.637 -1.423 -0.179", "O -0.876 -1.294 0.856", "O 0.368 0.902 0.288", "Si 0.000 2.008 1.450", "H -0.552 -1.749 -2.290", "H -1.351 -0.166 -2.078", "H 0.341 -0.245 -2.646", "H 2.095 -1.509 0.671", "H -1.137 -2.221 0.750", "H 0.542 1.575 2.761", "H 0.614 3.298 1.059", "H -1.471 2.168 1.558"], "the reactants' complex": ["O 0.382 -1.729 -0.628", "Si -0.816 -0.562 -0.582", "O -0.206 0.878 -0.218", "O -1.801 -1.113 0.636", "Si -2.303 -0.715 2.147", "C -1.774 -0.584 -2.169", "O 1.659 -1.978 1.808", "N 1.508 0.887 1.823", "O -1.791 2.945 0.306", "O 2.457 -0.936 -2.215", "O 1.791 1.672 -1.755", "H 1.138 -1.523 -1.236", "H 0.989 1.428 -1.198", "H -1.147 -0.389 3.021", "H -3.034 -1.872 2.714", "H -3.209 0.461 2.103", "H -2.599 0.146 -2.137", "H -2.202 -1.580 -2.366", "H -1.119 -0.319 -3.015", "H 2.520 -2.401 1.675", "H 1.225 -1.991 0.920", "H 2.371 1.388 1.591", "H 0.804 0.952 1.009", "H 1.108 1.286 2.678", "H 1.717 -0.123 1.971", "H -2.519 2.593 0.839", "H 2.287 0.040 -2.156", "H 2.340 -1.159 -3.151", "H 1.438 2.147 -2.521", "H -1.214 2.151 0.109"], "saddle 1": ["O -0.187 0.895 -2.325", "Si -0.487 0.267 -0.791", "O 0.711 0.349 0.383", "O -0.023 -1.346 -1.342", "Si 0.979 -1.832 -2.541", "C -2.229 -0.198 -0.276", "O -0.838 2.110 -0.218", "N -0.985 2.427 2.262", "O 2.206 2.437 1.281", "O -0.271 -3.281 0.550", "O 2.065 -1.934 1.203", "H -0.219 1.860 -2.379", "H 1.212 -0.480 0.560", "H 2.259 -1.075 -2.554", "H 1.297 -3.266 -2.310", "H 0.353 -1.714 -3.884", "H -2.376 0.013 0.796", "H -2.460 -1.258 -0.456", "H -2.966 0.412 -0.822", "H -0.921 2.266 0.956", "H -1.646 2.485 -0.602", "H -0.300 3.117 2.584", "H -0.781 1.546 2.740", "H -1.910 2.741 2.567", "H 3.110 2.225 1.009", "H 1.658 1.690 0.931", "H -0.992 -3.064 1.161", "H -0.317 -2.590 -0.158", "H 2.756 -2.264 0.609", "H 1.300 -2.540 1.064"], "intermediate 1": ["O -2.056 -1.801 1.167", "Si -1.025 -0.694 0.398", "O -2.419 0.183 -0.353", "O 0.378 -1.716 0.970", "Si 0.439 -3.094 1.838", "C -0.441 0.826 1.343", "O 2.590 1.949 -0.587", "N 0.466 1.406 -2.384", "O -1.998 2.537 -1.574", "O 2.756 -0.585 0.401", "O -0.484 -0.957 -1.202", "H 1.266 1.703 -1.779", "H -3.049 0.493 0.313", "H -0.230 -4.243 1.170", "H -0.143 -2.954 3.201", "H 1.874 -3.457 2.008", "H 0.352 0.618 2.075", "H -1.287 1.298 1.870", "H -0.059 1.577 0.631", "H 2.286 2.536 0.121", "H 2.645 1.051 -0.168", "H 0.168 0.450 -2.085", "H -0.357 2.026 -2.231", "H 0.741 1.410 -3.370", "H -2.994 -1.664 0.974", "H -2.184 1.655 -1.137", "H -2.682 2.634 -2.253", "H 3.287 -0.640 1.209", "H 0.279 -1.552 -1.205", "H 1.881 -0.997 0.637"], "saddle 2": ["O 2.457 -1.219 0.440", "Si 1.181 -0.171 0.563", "O 1.520 1.380 1.070", "O 0.960 0.179 -1.047", "Si 1.320 -0.371 -2.542", "C 1.282 -0.756 3.097", "O -0.212 3.213 -0.112", "N -2.180 1.138 -0.018", "O -2.647 -0.353 -2.399", "O -0.314 -0.771 0.970", "O -1.567 -2.366 -0.877", "H 2.731 -1.610 1.283", "H 1.609 1.466 2.031", "H 0.378 0.249 -3.506", "H 1.185 -1.849 -2.623", "H 2.707 -0.002 -2.924", "H 1.364 -1.818 3.405", "H 2.303 -0.336 3.194", "H 0.674 -0.245 3.869", "H -0.360 3.966 0.479", "H 0.467 2.661 0.342", "H -1.635 0.417 0.501", "H -1.584 1.990 -0.104", "H -2.406 0.746 -0.958", "H -2.230 -1.135 -1.957", "H -2.060 -0.136 -3.140", "H 0.068 -0.890 1.968", "H -3.043 1.364 0.485", "H -0.877 -2.893 -1.309", "H -1.093 -1.850 -0.178"], "the products' complex": ["O 0.266 2.109 -0.893", "Si 0.451 0.528 -1.307", "O 1.505 0.409 -2.586", "O -1.045 0.093 -1.837", "Si -2.060 -1.180 -2.032", "C -2.807 0.950 1.078", "O 1.000 -0.414 -0.146", "N -0.382 -1.454 1.824", "O 2.395 3.077 0.529", "O 2.961 0.536 1.362", "O 1.658 -2.930 -0.809", "H 1.016 2.522 -0.397", "H 1.336 0.982 -3.348", "H -3.436 -0.660 -2.204", "H -2.014 -2.073 -0.847", "H -1.679 -1.961 -3.236", "H -3.203 1.481 0.201", "H -3.332 1.288 1.983", "H -2.959 -0.131 0.949", "H -1.733 1.159 1.174", "H 2.224 0.135 0.810", "H 0.168 -0.995 1.004", "H -0.597 -0.756 2.543", "H 0.173 -2.206 2.246", "H 2.128 3.639 1.272", "H 2.663 2.214 0.937", "H -1.263 -1.847 1.474", "H 2.719 0.351 2.282", "H 2.399 -2.885 -1.431", "H 1.447 -1.980 -0.595"]}, "run_times": ["search by a learned potential (OrbMol-v2) plus a model of solvation (30 atoms): 730 s on 32 vCPUs (AMD EPYC).", "convergence of saddles, with the descents to their ends, by B3LYP-D4 in C-PCM water, in PySCF, 2 runs (30 atoms): 829 to 973 s each on 8 vCPUs (AMD EPYC, Intel Xeon).", "relaxation of the lowest candidates by B3LYP-D4 in C-PCM water, in PySCF, 3 runs (30 atoms): 392 to 689 s each on 8 vCPUs (AMD EPYC, Intel Xeon).", "vibrations by B3LYP-D4 in C-PCM water, in PySCF, 5 runs (30 atoms): 488 to 760 s each on 32 vCPUs (AMD EPYC).", "search by a learned potential (OrbMol-v2) plus a model of solvation, 3 runs (12 to 16 atoms): 74 to 433 s each on 16 vCPUs (AMD EPYC, Intel Xeon).", "relaxation of the lowest candidates by B3LYP-D4 in C-PCM water, in PySCF, 5 runs (3 to 16 atoms): 17 to 195 s each on 4 vCPUs (AMD EPYC).", "vibrations by B3LYP-D4 in C-PCM water, in PySCF, 5 runs (3 to 16 atoms): 7 to 393 s each on 4 vCPUs (AMD EPYC).", "search by a learned potential (OrbMol-v2) plus a model of solvation, 2 runs (3 to 5 atoms): 10 to 12 s each on 4 vCPUs (AMD EPYC).", "def2-TZVPD single points in PySCF, in four functionals in SMD water, and in ωB97M-V also in C-PCM and a vacuum, 10 runs (3 to 30 atoms): 18 to 1,329 s each on 4 vCPUs (AMD EPYC, Intel Xeon)."]}